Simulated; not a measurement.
{"formula": "Lu2WO6", "space_group": "P2_12_12_1", "property": "point defect", "of": {"defect": "Nb on W's site"}, "method": {"name": "DD-RSH-CAM supercell at one k-point, with the atoms held where r²SCAN left them after a search in PBEsol, and corrected for its size", "program": "VASP 6.6.1, with our DFT code for the band gap and the permittivities, and pydefect 0.10.1 for the correction", "known_error": "Four deep acceptors' levels were 0.4 to 1.2 eV deeper than measured."}, "notes": ["Charges from +3 to −1 were calculated, in a supercell of 72 atoms whose images lie 10.3 Å apart. There, at one mean-value k-point, away from Γ, VASP relaxed 14 defect structures with PBEsol, and then, with r²SCAN, the best at each charge that the defect held. A relaxation stops, often at its first step in the second functional, once it is predicted to gain under 4 meV more in the first or 8 meV in the second, and that gain is counted. One that runs out of steps may have up to 50 meV left. The size correction (after Kumagai and Oba) uses a static permittivity of 17.1 to 19.3 by axis.", "Where Nb has a partly filled d or f shell, its levels are less sure, since its structures and spins come from semilocal functionals, and a hybrid too can misplace such a shell.", "This Nb has no valence electron left to give once the defect's charge is −1, so at +1 the further holes are on the host's atoms. Only the nearest neighbours are listed, so longer bonds may be left out.", "The remaining notes are on the crystal's structure and ground state.", "In a wide-gap oxide of Ti, V, Nb, Ta, Mo or W, the gap in r²SCAN is typically 0 to 15% below the measured edge of absorption, by our tests.", "With spin–orbit coupling a gap in r²SCAN is usually too narrow, so it needn't be nearer the real one than the gap without."], "caution": "Some of these results are doubtful; see the notes after them.", "values": {"host_band_gap_eV": 6.15, "stable_charges": null, "transition_levels": [{"charges": "+2/+1", "above_valence_band_eV": null, "below_conduction_band_eV": null}, {"charges": "+1/0", "above_valence_band_eV": null, "below_conduction_band_eV": null}, {"charges": "0/-1", "above_valence_band_eV": 2.11, "below_conduction_band_eV": 4.04}]}, "structure": {"cell": {"a": 5.135, "b": 8.94, "c": 9.753}, "sites": [["Lu", "4a", 0.0147, 0.1038, 0.4674], ["Lu", "4a", 0.04, 0.2194, 0.8736], ["W", "4a", 0.0376, 0.4948, 0.3448], ["O", "4a", 0.09, 0.8421, 0.032], ["O", "4a", 0.1778, 0.6381, 0.8182], ["O", "4a", 0.1776, 0.9543, 0.302], ["O", "4a", 0.1975, 0.6412, 0.2345], ["O", "4a", 0.2345, 0.1155, 0.0699], ["O", "4a", 0.2468, 0.5896, 0.4955]], "relaxed_in": "r²SCAN", "starting_structure": "a calculated one from the Alexandria database"}, "ground_state": {"method": "r²SCAN", "program": "our DFT code", "energy_above_hull_meV_per_atom": 25, "magnetic_order": "none"}, "notes_on_the_results": {"notes": ["VASP then ran DD-RSH-CAM on four of the defect's structures and on the perfect cell, with the atoms held. Those are the states that were stable in r²SCAN or might become so, with any other spin that lay lowest in PBEsol but that neither of the two could hold, and the hybrid hasn't tested any other charge. The valence-band top is the perfect cell's highest level, moved by r²SCAN's step from its k-point to the true top, and the gap of 6.2 eV is DD-RSH-CAM's by our DFT code. These values leave out spin–orbit coupling, which narrows the ground state's gap by 0.15 eV. DD-RSH-CAM's share of exact exchange falls from 100% at short range to 22% at long range, which is the inverse of the crystal's electronic permittivity, and is half way between at 0.3 Å. Where a band edge is made of d levels whose shell isn't full, DD-RSH-CAM's gap can be far too wide: by 1 to 3 eV in the monoxides from MnO to NiO (Liu et al., 2020, J. Phys.: Condens. Matter 32, 015502). In our tests it is 0.7 eV too wide in TiO₂, whose shell is empty, and in LiCoO₂, whose cobalt has no moment, it is 6.5 eV where HSE06 gives 4.2.", "The study in r²SCAN has these doubts. The closed shell at a charge of +1 came out unstable beside a stable open one, from whose structure it wasn't started. So a lower form or spin of it may have been missed, and its energy and levels aren't settled. The hybrid ran only on its structures, so a level beside a charge of +1 isn't settled here either.", "As the Fermi level rises through the gap, the defect's charge seems to go from +2 to +1, then 0, then −1. (+2/+1) isn't settled, and came out 0.75 eV above the valence-band top and 5.41 eV below the conduction-band bottom. (+1/0) isn't settled, and came out 1.26 eV above the valence-band top and 4.89 eV below the conduction-band bottom. (0/−1) lies 2.11 eV above the valence-band top and 4.04 eV below the conduction-band bottom.", "Counting from the valence-band top, the study from r²SCAN's energies, in HSE06's gap of 5.0 eV, has (+2/0) at 0.42 eV; (0/−1) at 1.27 eV. That puts (+2/0) 4.54 eV and (0/−1) 3.70 eV below HSE06's conduction-band bottom. Not all of that study's levels are settled.", "At a charge of −1, it has 6 O at 1.91 to 2.09 Å, where W had 6 O at 1.84 to 2.01 Å. At a charge of 0, with one unpaired electron and 83% of the atoms' spin on two O, it has 6 O at 1.91 to 2.09 Å, where W had 6 O at 1.84 to 2.01 Å. At a charge of +1, it has 6 O at 1.88 to 2.08 Å, where W had 6 O at 1.84 to 2.01 Å, and lies 0.4 Å off the site, and one O atom has moved 0.8 Å off its site, and two O have formed a bond of 1.54 Å. At a charge of +2, with one unpaired electron and 85% of the atoms' spin on two O, it has 6 O at 1.86 to 2.14 Å, where W had 6 O at 1.84 to 2.01 Å, and lies 0.4 Å off the site, and one O atom has moved 1.0 Å off its site, and two O have formed a bond of 1.46 Å.", "At a charge of +2, DD-RSH-CAM leaves a force of 3.9 eV/Å, net of any in the perfect cell, on an atom, so that state might gain up to some tenths of an eV by relaxing.", "The remaining notes are on the crystal's structure and ground state.", "The crystal lies 25 meV per atom above another structure of this formula, a measured one (COD 7712111) in space group P2/c.", "The ground state's band edges weren't searched for again with spin–orbit coupling, so its gap with that may be too wide."]}, "run_times": {"this_property": ["Our DFT code, r²SCAN DFPT permittivity and Born charges with their ground state (36 atoms, 24 k-points, further k-points of its own for the field's response): 66 s on 16 vCPUs (Intel Xeon).", "Our DFT code, RPA@r²SCAN dielectric matrix at one q-point with its ground state (36 atoms, 2 k-points, 1,868 empty bands, 150 eV screening cutoff): 56 s on 16 vCPUs (AMD EPYC).", "Our DFT code, DD-RSH-CAM single point (36 atoms, 18 k-points): 3.6 min on 16 vCPUs (AMD EPYC).", "Our DFT code, DD-RSH-CAM's screened stand-in single point with band energies (36 atoms, 18 k-points, bands at 3 k-points): 12 min on 16 vCPUs (Intel Xeon).", "Our DFT code, r²SCAN single point (36 atoms, 24 k-points): 34 s on 4 vCPUs (AMD EPYC).", "Our DFT code, HSE06 single point with band energies (36 atoms, 18 k-points, bands at 3 k-points): 5.7 min on 16 vCPUs (AMD EPYC).", "Our DFT code, r²SCAN single point with band energies (36 atoms, 54 k-points, bands at 4 k-points): 16 s on 16 vCPUs (AMD EPYC).", "Our DFT code, r²SCAN DFPT Γ-point phonons, permittivity and Born charges with their ground state (36 atoms, 24 k-points, further k-points of its own for the field's response): 3.0 min on 16 vCPUs (AMD EPYC).", "pydefect, finite-size charge corrections, 18 runs: 2 to 3 s each on 4 vCPUs (AMD EPYC), summing to 39 s.", "Its runs, timed or not, include those on the perfect crystal, and the semilocal search for the defect's structures."]}}